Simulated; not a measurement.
{"material": "amorphous W₅₉Mo₃₃Ta₈", "nominal_atomic_percent": {"Mo": 33.0, "Ta": 8.0, "W": 59.0}, "how_its_cells_were_made": "The learned potential PET-MAD-S 1.6 cooled 6 melts of about 100 atoms (starting temperature 2900 to 3300 K) at 74 to 230 K/ps, with its pressure corrected to DFT's, to 45% of their starting temperature, and then to 300 K in a few ps. VASP, in r²SCAN at one k-point, without spin, then relaxed each glass's atoms and volume at 0 K. So fast a quench leaves more disorder than a real glass has, and the composition may really crystallise or unmix.", "cell": "Number 3 of 5. One cell's values scatter about the glass's.", "atoms_in_the_cell": {"Mo": 33, "Ta": 8, "W": 59}, "structure": {"method": "A learned potential's quench, relaxed in r²SCAN by VASP.", "cubic_cell_side_angstrom": 11.829, "positions_angstrom": {"Mo": [[9.49, 2.18, 3.67], [6.07, 1.95, 11.18], [3.52, 3.26, 4.97], [0.15, 6.19, 6.61], [2.35, 0.98, 7.08], [11.08, 6.67, 4.04], [10.95, 7.46, 1.55], [8.71, 2.0, 10.85], [7.82, 4.14, 4.3], [4.91, 3.37, 1.17], [5.74, 2.58, 3.57], [11.01, 3.99, 7.62], [6.62, 10.57, 6.76], [7.69, 11.62, 0.15], [8.67, 9.03, 8.57], [8.03, 0.19, 2.79], [4.23, 9.86, 2.5], [1.31, 3.57, 11.8], [10.75, 5.72, 11.6], [3.85, 6.38, 9.57], [1.63, 2.42, 9.31], [10.25, 8.41, 10.98], [5.03, 10.91, 11.03], [2.56, 3.24, 2.39], [5.89, 8.61, 9.07], [8.52, 10.07, 4.47], [1.76, 10.34, 3.29], [3.22, 5.86, 0.59], [6.1, 4.03, 9.64], [4.4, 8.31, 0.05], [8.08, 6.64, 9.86], [8.9, 2.79, 6.41], [8.79, 5.81, 6.3]], "Ta": [[5.94, 6.13, 4.98], [4.42, 1.54, 9.14], [10.72, 6.62, 8.93], [8.51, 4.31, 8.66], [4.35, 8.31, 6.97], [9.29, 11.3, 6.93], [7.41, 9.01, 11.15], [9.88, 1.59, 8.67]], "W": [[1.08, 0.91, 1.69], [5.86, 6.13, 11.35], [0.09, 0.03, 8.3], [10.89, 3.68, 10.15], [3.28, 9.07, 9.75], [10.68, 3.11, 0.89], [1.65, 7.5, 8.35], [5.92, 8.85, 4.54], [1.62, 5.54, 4.43], [7.83, 2.55, 1.48], [0.01, 1.06, 10.99], [5.84, 11.39, 4.13], [10.11, 0.56, 1.11], [6.21, 3.78, 6.49], [8.24, 4.54, 11.6], [3.81, 3.72, 7.79], [1.42, 7.57, 11.33], [5.99, 6.02, 7.97], [0.11, 10.11, 1.06], [3.47, 7.82, 4.38], [0.65, 9.86, 10.23], [5.42, 7.36, 2.26], [7.36, 8.02, 6.6], [1.97, 10.05, 7.63], [9.37, 9.75, 1.48], [6.92, 1.73, 8.01], [8.29, 7.03, 0.93], [11.18, 9.22, 8.06], [8.4, 7.31, 3.65], [1.71, 1.08, 4.52], [1.35, 3.53, 6.31], [3.7, 3.88, 10.69], [2.48, 11.7, 9.8], [4.75, 1.17, 6.1], [3.46, 10.61, 5.36], [9.98, 8.37, 5.97], [1.5, 4.99, 8.95], [2.65, 10.51, 0.5], [7.39, 1.17, 5.3], [10.64, 4.34, 4.97], [10.9, 11.73, 3.53], [9.85, 10.92, 10.29], [0.28, 10.84, 5.72], [4.56, 10.96, 8.1], [3.92, 5.37, 3.09], [0.72, 5.33, 1.92], [0.1, 2.85, 3.25], [3.22, 1.39, 0.0], [5.57, 0.46, 1.45], [7.18, 11.36, 9.41], [6.81, 9.6, 1.99], [3.61, 0.73, 2.94], [6.66, 5.09, 2.15], [3.19, 5.85, 6.54], [2.07, 7.81, 2.14], [11.26, 1.57, 5.94], [9.54, 5.02, 2.35], [11.13, 9.16, 3.6], [1.17, 8.33, 5.55]]}}, "density": {"method": "The volume that VASP's r²SCAN gave after the learned potential's quench.", "known_error": "Against 31 measured amorphous metals it was 3% high on average, and its root-mean-square error in a change was 9%.", "g_per_cm3": 15.5}, "resistivity": {"method": "Calculated by the Kubo–Greenwood formula, in r²SCAN without spin, by our plane-wave PAW DFT code, at 500 eV on a shifted 3×3×3 mesh. The formula's delta function is broadened to a half-width of 0.1 eV at 1/e of its height. The conductivity is averaged over the axes. The structure is VASP's relaxed one, with no thermal motion, so the temperature enters only by the Fermi function. Spin–orbit coupling, localisation beyond the cell, and a real sample's impurities, voids and surfaces are left out.", "known_error": "It narrowly missed our bar on 93 measured amorphous metals with under 40% of Mn, Fe and Co. It was about 10% low on average, and the root-mean-square error of the logarithm was 26% (32% among films), against 53% for one constant. By a split made afterwards, the 71 that are based on transition metals give 21% against 28%, with 83% of clearly different pairs in the right order, where our bar is 85%. All ten that measure over 300 µΩ cm came out at 0.4 to 0.7 of that. Only one of the 93 held nitrogen, and none was a boride or phosphide of an early transition metal.", "at_300_k_microohm_cm": 120.0, "at_other_broadenings_microohm_cm": {"0.05 eV": 126.0, "0.2 eV": 122.0, "0.4 eV": 118.0}, "notes_on_the_results": {"cautions": ["Among the checked alloys that were calculated at 100 to 200 µΩ cm, one constant did as well as this method (22%), so a small difference from another such alloy may not be real."]}}, "density_of_states": {"method": "Our sums over the same levels, in r²SCAN without spin, by our plane-wave PAW DFT code, each broadened by exp(−x²/s²) with s = 0.15 eV, and counting both spins.", "known_error": "It wasn't checked against measurements. A measured Sommerfeld coefficient is larger than the bare one, by the electrons' coupling to vibrations and spins.", "at_the_fermi_level_per_ev_and_atom": 0.75}, "run_times": ["r²SCAN ground state and Kubo–Greenwood sums in our DFT code (100 atoms): 239 s on 16 vCPUs (AMD EPYC)."]}